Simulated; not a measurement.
{"subject": "Diffusion of one Ni adatom on Mo(110) under 1.5% of biaxial tension", "series": ["Adatoms on Mo(110) under 1.5% of biaxial tension, in which the adatom changes", "Ni adatoms on Mo(110), under strain, in which the biaxial strain changes"], "substrate": "The cell has Mo₆₄ and one adatom, in 11.05 × 11.05 Å at 109°, and is 22.2 Å high. It was cut from the bcc crystal (a = 3.143 Å in r²SCAN+rVV10), with close-packed rows along x, and its lowest 32 atoms are held. The clean slab was relaxed in each semilocal method, also from one random shake, which found nothing lower by over 0.02 eV. No other reconstruction was tried, whatever the real face does.", "method": {"r²SCAN+rVV10": "Plane-wave PAW in the DFT code, with a cutoff of 510 eV (the middle of a smooth one), 3 × 3 k-points centred on Γ, Gaussian smearing of 0.15 eV extrapolated to zero, and a dipole correction. Sites and saddles were run without spin, unless a test of each found a lower magnetic state. Each site and saddle is converged to 0.03 eV/Å on DFT's own forces, and each saddle's DFT curvature along its path is negative or nearly zero, unless a doubt says otherwise. Forces had an SCF tolerance of 1e-6 eV an atom, which is looser than the default. Each energy had the default, and the program's search for lower electronic states.", "PBEsol": "Converged in the same way at its own lattice constant (-0.4%), with a cutoff of 420 eV. Its points began at r²SCAN+rVV10's, and it had no search of its own for other sites or paths.", "RPBE": "Converged in the same way at its own lattice constant (+1.0%), with a cutoff of 420 eV. Its points began at r²SCAN+rVV10's, and it had no search of its own for other sites or paths.", "search": "The learned potential PET-OMat-S v1.0.0, corrected to this case's 10 r²SCAN+rVV10 points, proposed the structures. From 6 unlike places it found 1 site and traced 2 paths between sites, and 1 exchange with one surface atom, of which DFT followed the lowest if it came within about 0.6 eV of the hops. Every energy here is DFT's, but which sites a saddle joins, and the stability of each point in other directions, rest on that corrected potential. An exchange that DFT didn't follow can still end far below the adatom's lowest site.", "left_out": "The energies have no zero-point or thermal part, and no spin–orbit coupling. The cell is neutral, and the surface has no defects but those named."}, "known_errors": ["No measurement on a strained, capped, alloyed or partly covered metal was compared. Against 87 measured barriers on flat faces, mostly of metals, r²SCAN+rVV10's median error is 26% (0.08 eV), more often too high than too low, which misses our mark of 20%. Between cases that share an adatom or a substrate and differ by over 0.1 eV, it has the right order in 169 of 186 pairs, with a mean error of 47% of the mean difference. The measurements have errors too, and those of different laboratories sometimes differ severalfold. On the 67 that all three have, the median errors are 25% in r²SCAN+rVV10, 26% in PBEsol and 19% in RPBE.", "Against 26 measured adsorption energies of metal atoms, nearly all on metals, r²SCAN+rVV10's median error is 26% (0.53 eV; always guessing the measured median gives 15%), and it binds too strongly in 21. That misses our mark of 10%.", "A harder search from other starts, begun on another potential, was made for 24 random cases of this sort. It changed none of 31 barriers by over 0.03 eV, and 2 more had a value in only one of the searches. Rearranged structures are only met by chance, and it met one over 0.1 eV below the usual search's lowest in 1 of those cases. In one its lowest site was 1.6 eV (20%) higher.", "In 15 random cases on flat metals, two more layers with a finer k-mesh and more vacuum changed barriers by a mean of 0.01 eV (2% of their mean size) and at most 0.03 eV, and adsorption energies by a mean of 0.04 eV (1% or less of their mean size) and at most 0.14 eV. In 1 case the larger cell gave no barrier. In one more the two cells' lowest sites were unlike structures, 2.8 eV apart.", "In 11 random cases on flat metals, a wider cell changed barriers by a mean of 0.01 eV (3% of their mean size) and at most 0.07 eV, and adsorption energies by a mean of 0.04 eV (1% of their mean size) and at most 0.11 eV. In one more the two cells' lowest sites were unlike structures, 1.1 eV apart."], "meanings": "An adsorption energy is from the clean slab and the free atom, and is negative where the atom binds. A barrier for hopping is the highest saddle on the lowest route that was found from the adatom's lowest site to a copy of it, less that site's energy. A structure counts as rearranged, and not as a site, if an atom of the slab has left its place, or if the adatom lies over 2 Å below where it would touch the slab from above (by covalent radii).", "energies_eV": {"barrier for hopping, in the easiest direction": {"r²SCAN+rVV10": 0.417, "PBEsol": 0.441, "RPBE": 0.377}, "adsorption energy": {"r²SCAN+rVV10": -4.489, "PBEsol": -5.224, "RPBE": -4.104}}, "agreement_between_methods": ["The barrier for hopping spans 0.064 eV among these 3 methods, or 16% of their mean size.", "The adsorption energy spans 1.120 eV among these 3 methods, or 24% of their mean size.", "They agree on the sign of each energy that more than one of them gives."], "rates_per_second": {"about": "At 25, 100, 250 and 400 °C, for crossing one copy of that saddle from the site that its barrier counts from, by transition-state theory with no tunnelling or recrossing. Every method takes r²SCAN+rVV10's prefactors, which treat the adatom alone, on a held slab, as a quantum harmonic oscillator. The prefactors haven't been checked against measurements, and an error of 0.1 eV in a barrier changes a rate 49-fold at 25 °C and 5.6-fold at 400 °C.", "hopping, in the easiest direction": {"prefactor": "1.3e12, 1.3e12, 1.3e12, 1.3e12 (from vibrations of 1.4, 4.0 and 6.3 THz at the site, and 4.0 and 6.7 THz across the saddle)", "r²SCAN+rVV10": "1.1e5, 3.0e6, 1.2e8, 9.7e8", "PBEsol": "4.5e4, 1.4e6, 7.2e7, 6.4e8", "RPBE": "5.4e5, 1.0e7, 3.0e8, 1.9e9", "fastest_over_slowest": "12, 7.3, 4.1, 3"}}, "routes_in_r²SCAN+rVV10": {"barrier for hopping, in the easiest direction": "Routes of this height span the whole plane. On the corrected potential one of them has 1 move, of 2.8 Å, and advances by (-0.9, 2.6) Å."}, "sites_and_saddles_in_r²SCAN+rVV10": {"lowest site": {"place": "a long bridge (the lattice's own site)", "nearest_neighbours_A": "2 Mo at 2.38, 1 Mo at 2.78, 1 Mo at 2.79", "height_over_the_clean_slab's_outermost_atom_A": 1.71, "most_displaced_atom_of_the_slab": "Mo, by 0.08 Å", "adatom's_Bader_charge_e": -0.42, "adatom's_Hirshfeld_moment_muB": 0.0, "change_in_the_work_function_eV": -0.11, "atoms_around_the_adatom_A": "Ni 0.00 0.00 0.00; Mo -0.97 -1.36 -1.69; Mo 0.96 1.36 -1.69; Mo 1.82 -1.28 -1.67; Mo -1.82 1.29 -1.67; Mo 0.00 0.00 -3.81"}, "saddle of the hop": {"energy_over_the_lowest_site_eV": 0.417, "place": "a short bridge", "nearest_neighbours_A": "2 Mo at 2.33", "height_over_the_clean_slab's_outermost_atom_A": 1.79, "most_displaced_atom_of_the_slab": "Mo, by 0.10 Å", "adatom's_Bader_charge_e": -0.38, "adatom's_Hirshfeld_moment_muB": 0.0, "change_in_the_work_function_eV": -0.12, "adatom's_rough_share_of_the_motion_along_the_path": 0.97, "atoms_around_the_adatom_A": "Ni 0.00 0.00 0.00; Mo -0.49 1.40 -1.79; Mo 0.49 -1.40 -1.79; Mo -2.28 -1.28 -1.74; Mo 2.28 1.28 -1.74; Mo 3.22 -1.30 -1.76; Mo -3.22 1.30 -1.76; Mo 1.38 0.01 -3.88; Mo -1.38 -0.01 -3.88"}}, "clean_surface": {"work_function_eV": {"r²SCAN+rVV10": 4.68, "PBEsol": 4.66, "RPBE": 4.38}, "top_layer's_d_band_centre_from_the_Fermi_level_eV": {"r²SCAN+rVV10": {"Mo": -0.2}}}, "free_atom": {"moment_muB": {"r²SCAN+rVV10": 2.0, "PBEsol": 2.0, "RPBE": 2.0}}, "run_times": ["r²SCAN+rVV10 relaxation of a bulk metal in the DFT code (1 atoms): 9 s on 8 vCPUs (AMD EPYC).", "r²SCAN+rVV10 relaxation of a clean slab (64 atoms): 435 s on 16 vCPUs (AMD EPYC).", "search for sites and paths on the learned potential PET-OMat-S v1.0.0 (65 atoms): 108 s on 8 vCPUs (AMD EPYC).", "r²SCAN+rVV10 single points that steer the search in the DFT code, 3 runs (65 atoms): 13 to 21 s each on one H100.", "search for sites and paths on the learned potential PET-OMat-S v1.0.0, corrected to the DFT points so far, 2 runs (65 atoms): 139 to 148 s each on 8 vCPUs (AMD EPYC).", "r²SCAN+rVV10 points that settle a minimum, and its search for lower states, in the DFT code (65 atoms): 46 s on one H100.", "r²SCAN+rVV10 points that settle a saddle, and its search for lower states, in the DFT code (65 atoms): 61 s on one H100.", "r²SCAN+rVV10 single point of a clean slab, with the search for lower states, in the DFT code (64 atoms): 550 s on 16 vCPUs (AMD EPYC).", "r²SCAN+rVV10 states of a free atom in the DFT code (1 atoms): 150 s on 8 vCPUs (AMD EPYC).", "r²SCAN+rVV10 single points for the adatom's vibrations in the DFT code, 2 runs (65 atoms): 24 to 25 s each on one H100.", "PBEsol relaxation of a bulk metal in the DFT code (1 atoms): 7 s on 8 vCPUs (AMD EPYC).", "PBEsol relaxation of a clean slab, 2 runs (64 atoms): 27 to 379 s each on 16 vCPUs (AMD EPYC).", "PBEsol single point of a clean slab, with the search for lower states, in the DFT code (64 atoms): 327 s on 16 vCPUs (AMD EPYC).", "PBEsol states of a free atom in the DFT code (1 atoms): 58 s on 8 vCPUs (AMD EPYC).", "PBEsol points that settle a minimum, and its search for lower states, in the DFT code (65 atoms): 35 s on one H100.", "PBEsol points that settle a saddle, and its search for lower states, in the DFT code (65 atoms): 26 s on one H100.", "RPBE relaxation of a bulk metal in the DFT code (1 atoms): 7 s on 8 vCPUs (AMD EPYC).", "RPBE relaxation of a clean slab, 2 runs (64 atoms): 21 to 336 s each on 16 vCPUs (AMD EPYC).", "RPBE single point of a clean slab, with the search for lower states, in the DFT code (64 atoms): 323 s on 16 vCPUs (AMD EPYC).", "RPBE states of a free atom in the DFT code (1 atoms): 18 s on 8 vCPUs (AMD EPYC).", "RPBE points that settle a minimum, and its search for lower states, in the DFT code (65 atoms): 39 s on one H100.", "RPBE points that settle a saddle, and its search for lower states, in the DFT code (65 atoms): 30 s on one H100."]}